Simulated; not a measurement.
{"formula": "Y2NiC4", "space_group": "Ibam", "property": "orbital make-up of the electronic states", "method": {"name": "r²SCAN, with Löwdin's projections of the states", "program": "our DFT code", "known_error": "In our tests on 61 crystals, our DFT code and VASP agreed within 0.05 eV on a centre and 1 point on a share nine times in ten, but another choice of orbitals often changes a share by 10 to 60% of itself, and typically moves a centre by 0.1 eV, or by 0.3 for an early metal's d and 0.7 for a metal's p."}, "notes": ["Our DFT code projects the states on free atoms' orbitals, made orthogonal by Löwdin's method, and our own script averages over energy, so counts and shares are approximate.", "A shell's centre is the mean energy of the middle 80% of its filled states, over all its element's atoms, and its marks are the means around their 10% and 90% points. Its count includes its share of the bonds, so a formally empty shell has one too.", "Energies are from the Fermi level, and states are counted down to −12 eV, or −17 for Y 4d and C 2p. A shell may have gaps between its marks, so its centre is a mean and needn't be a level. Weight in a distant band can pull a mark far out, and the centre too.", "Densities of states are of both spins, and are converged to about 5%, except beside narrow peaks and in dips. Those at the Fermi level are averaged over about 0.1 eV, so beside a steep edge they take in its tail.", "The rest of the states lies in shells that aren't named, such as most elements' outer s, or in no orbital, as between the atoms. Most metals' empty p shells aren't projected on, so their neighbours' counts and shares take in part of that weight.", "The d shell of Y is wide enough to take in part of the neighbours' states, so its weight in the filled states and at the Fermi level can be too high."], "values": {"filled_shells": {"Y 4d": {"electrons_per_atom": 1.9, "centre_eV": -3.91, "lower_mark_eV": -10.9, "upper_mark_eV": -0.6}, "Ni 3d": {"electrons_per_atom": 8.7, "centre_eV": -2.55, "lower_mark_eV": -5.4, "upper_mark_eV": -1.0}, "C 2p": {"electrons_per_atom": 3.2, "centre_eV": -5.19, "lower_mark_eV": -10.2, "upper_mark_eV": -1.8}}, "states_at_the_fermi_level_per_eV_per_atom": 0.2, "mean_states_per_eV_per_atom_in_ranges_from_the_fermi_level": {"−1.5 to 0 eV": 0.32, "−0.3 to 0 eV": 0.21, "0 to 0.3 eV": 0.17, "0 to 1.5 eV": 0.33}, "shares_at_the_fermi_level_percent": {"Y 4d": 37, "C 2p": 34, "Ni 3d": 22, "the rest": 6}, "states_at_the_fermi_level_per_eV_per_atom_of_its_element": {"Y 4d": 0.26, "Ni 3d": 0.31, "C 2p": 0.12}}, "structure": {"cell": {"a": 7.403, "b": 9.715, "c": 5.053}, "sites": [["Y", "8j", 0.166, 0.3571, 0], ["Ni", "4a", 0, 0, 0.25], ["C", "8j", 0.1558, 0.6264, 0], ["C", "8j", 0.1722, 0.0845, 0]], "relaxed_in": "r²SCAN", "starting_structure": "a calculated one from the Open Quantum Materials Database"}, "ground_state": {"method": "r²SCAN", "program": "our DFT code", "energy_above_hull_meV_per_atom": 53, "magnetic_order": "none"}, "notes_on_the_results": {"notes": ["Within 1.5 eV of the Fermi level the density of states, per eV and atom and averaged over about 0.1 eV, is highest (0.60) at −0.60 eV. It stays above half of that from −0.72 to −0.38 eV. Within 1.5 eV of the Fermi level it is lowest (0.16) at +0.20 eV."]}, "run_times": {"this_property": ["Our DFT code, r²SCAN single point with density of states (14 atoms, 9×9×9 k-mesh, 16×16×16 k-mesh for the density of states): 50 s on 16 vCPUs (AMD EPYC)."]}}